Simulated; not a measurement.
{"formula": "MnAl2O4", "space_group": "Fd-3m", "property": "relaxed structure and ground state", "method": {"name": "LDA", "program": "dft", "in_general": "The crystal is relaxed with density functional theory in a plane-wave PAW code, using LDA, the local density approximation, with spin. DFT starts from a learned potential's guess (PET-MAD or PET-OMat) where that lies near the starting structure, and from the starting structure too where the guess goes far. A few collinear magnetic orders are tried wherever a moment survives, and the relaxation keeps the starting symmetry unless such an order lowers it. All this is at 0 K, for perfectly ordered crystals, without zero-point energy, spin–orbit coupling, a Hubbard U or long-range dispersion forces.", "caveats": ["Its PAW files were made for PBE, and in tests two programs' LDA formation energies typically differed by 0.01 eV per atom, and by 0.02 in oxides."]}, "structure": {"origin_choice": 2, "cell": {"a": 8.093}, "sites": [["Mn", "8a", 0.125, 0.125, 0.125], ["Al", "16d", 0.5, 0.5, 0.5], ["O", "32e", 0.2655, 0.2655, 0.2655]], "relaxed_in": "LDA", "starting_structure": "a calculated one from the Materials Project", "before_relaxation": {"space_group": "Fd-3m", "origin_choice": 2, "cell": {"a": 8.187}, "sites": [["Mn", "8a", 0.125, 0.125, 0.125], ["Al", "16d", 0.5, 0.5, 0.5], ["O", "32e", 0.2664, 0.2664, 0.2664]]}}, "values": {"volume_Å3_per_atom": 9.47, "density_g_per_cm3": 4.33, "formation_energy_eV_per_atom": -2.811, "band_gap_eV": 2.32, "least_direct_gap_eV": 2.35, "magnetic_order": "antiferromagnetic", "net_spin_moment_μB_per_formula_unit": 0.0, "largest_atomic_spin_moment_μB": 3.73}, "notes_on_the_results": {"notes": ["Relaxed MnAl₂O₄: space group Fd-3m, 14 atoms in the primitive cell, 9.47 Å³ per atom, 4.33 g/cm³", "Neighbours: Mn has 4 O at 1.97 Å [MnO₄ tetrahedron]. Al has 6 O at 1.91 Å [AlO₆ octahedron, angles 82 to 98°]. O has 3 Al at 1.91 Å and 1 Mn at 1.97 Å. The shortest Al–Al distance is 2.86 Å, Mn–Al 3.36 Å and Mn–Mn 3.50 Å.", "Formation energy: −2.811 eV per atom, from α-Mn (space group I-43m), fcc Al (space group Fm-3m) and O₂ molecules.", "Magnetism: antiferromagnetic, with no net moment. Spins are opposed in all of the Mn–Mn pairs at 3.50 Å. The spins form alternating (100) layers, 2.0 Å apart. The moments within atomic spheres, whose radii are about 0.4 of each atom's shortest bond and so grow with it, are Mn ±3.73, O ±0.06 μB.", "This is the lowest state found from five collinear starts. On the structure relaxed from parallel spins, rougher runs with fewer k-points give the states these energies in meV per Mn, by the share of Mn–Mn pairs that are opposed: this order (all at 3.51 Å), −77; 3/4 at 3.51 Å, −65; half at 3.51 Å, −50; 1/4 at 3.51 Å, −28; parallel, 0. With each relaxed and with the full k-points, this state lies 78 meV per Mn below parallel spins.", "Band gap (LDA): 2.32 eV, indirect, from a point near k = (0.31, 0.31, 0) to Γ. The least direct gap is 2.35 eV, at Γ. Here k is in the reciprocal axes of the conventional cell."]}, "run_times": {"this_calculation": ["LDA single point, 8 runs (spin-polarised): from 3 s (14 atoms, 4×4×4 k-mesh, light settings) to 7 s (14 atoms, 7×7×7 k-mesh) on 4 vCPUs (AMD EPYC), summing to 40 s.", "LDA relaxation, 2 runs (14 atoms, 4×4×4 k-mesh, spin-polarised): 6 s (6 steps) and 6 s (5 steps) on 4 vCPUs (AMD EPYC).", "LDA single point with band energies, 2 runs (14 atoms, 7×7×7 k-mesh, spin-polarised): 9 s (bands at 15 k-points) and 11 s (bands at 34 k-points) on 4 vCPUs (AMD EPYC).", "Together these used 4.8 vCPU-minutes."]}}